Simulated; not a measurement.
{"formula": "Bi6Ti3TeO18", "space_group": "P1", "property": "point defect", "of": {"defect": "Te vacancy"}, "method": {"name": "DD-RSH-CAM supercell at one k-point, with the atoms held where r²SCAN left them after a search in PBEsol, and corrected for its size", "program": "VASP 6.6.1, with our DFT code for the band gap and the permittivities, and pydefect 0.10.1 for the correction"}, "notes": ["Charges from +4 to −6 were calculated, in a supercell of 112 atoms whose images lie 10.8 Å apart. There, at one mean-value k-point, away from Γ, VASP relaxed 105 defect structures with PBEsol, and then, with r²SCAN, the best at each charge that the defect held. A relaxation stops, often at its first step in the second functional, once it is predicted to gain under 4 meV more in the first or 8 meV in the second, and that gain is counted. One that runs out of steps may have up to 50 meV left. The size correction (after Kumagai and Oba) uses a static permittivity of 50 to 73 by axis.", "Each charge's spin was chosen at a k-point that splits degenerate levels, and in PBEsol unless another came close there, so a higher one may be the true one. Only the nearest neighbours are listed, so longer bonds may be left out."], "caution": "Some of these results are doubtful; see the notes after them.", "structure": {"cell": {"a": 5.355, "b": 5.39, "c": 13.001, "alpha": 90.06, "beta": 101.88, "gamma": 90.17}, "sites": [["Bi", "1a", 0, 0, 0], ["Bi", "1a", 0.069, 0.4882, 0.2043], ["Bi", "1a", 0.2771, 0.4822, 0.6084], ["Bi", "1a", 0.4698, 0.5054, 0.0008], ["Bi", "1a", 0.6044, -0.0001, 0.2019], ["Bi", "1a", 0.7654, 0.0079, 0.6141], ["Ti", "1a", 0.1909, 0.0474, 0.4177], ["Ti", "1a", 0.3586, 0.0377, 0.7761], ["Ti", "1a", 0.8703, 0.5439, 0.7802], ["Te", "1a", 0.6909, 0.5577, 0.4242], ["O", "1a", 0.0495, 0.0741, 0.2794], ["O", "1a", 0.0679, 0.281, 0.7287], ["O", "1a", 0.1135, 0.7778, 0.7322], ["O", "1a", 0.2752, 0.2644, 0.098], ["O", "1a", 0.287, 0.7645, 0.0971], ["O", "1a", 0.3372, 0.0809, 0.5824], ["O", "1a", 0.3895, 0.3635, 0.4119], ["O", "1a", 0.3886, 0.0427, 0.9122], ["O", "1a", 0.4837, 0.8557, 0.4077], ["O", "1a", 0.5686, 0.3401, 0.7514], ["O", "1a", 0.6441, 0.84, 0.7543], ["O", "1a", 0.6802, 0.5479, 0.2782], ["O", "1a", 0.6973, 0.5858, 0.5755], ["O", "1a", 0.7744, 0.2676, 0.0978], ["O", "1a", 0.7858, 0.7655, 0.0991], ["O", "1a", 0.9228, 0.287, 0.4628], ["O", "1a", 0.9734, 0.5407, 0.9157], ["O", "1a", 0.9861, 0.7785, 0.452]], "relaxed_in": "r²SCAN", "starting_structure": "a guess, made by putting other elements into another crystal's structure, and relaxing or resizing it with learned potentials"}, "values": {"host_band_gap_eV": 4.41, "stable_charges": null, "transition_levels": [{"charges": "+4/+3", "above_valence_band_eV": 0.88, "below_conduction_band_eV": 3.52}, {"charges": "+3/0", "above_valence_band_eV": null, "below_conduction_band_eV": null}, {"charges": "0/-2", "above_valence_band_eV": 1.67, "below_conduction_band_eV": 2.74}, {"charges": "-2/-6", "above_valence_band_eV": 2.27, "below_conduction_band_eV": 2.13}]}, "ground_state": {"method": "r²SCAN", "program": "our DFT code", "energy_above_hull_meV_per_atom": 0, "magnetic_order": "none"}, "notes_on_the_results": {"notes": ["VASP then ran DD-RSH-CAM on ten of the defect's structures and on the perfect cell, with the atoms held. Those are the states that were stable in r²SCAN or might become so, and the hybrid hasn't tested any other charge. The valence-band top is the perfect cell's highest level, moved by r²SCAN's step from its k-point to the true top, and the gap of 4.4 eV is DD-RSH-CAM's by our DFT code. These values leave out spin–orbit coupling, which narrows the ground state's gap by 0.03 eV. DD-RSH-CAM's share of exact exchange falls from 100% at short range to 17% at long range, which is the inverse of the crystal's electronic permittivity, and is half way between at 0.3 Å. Where a band edge is made of d levels whose shell isn't full, DD-RSH-CAM's gap can be far too wide: by 1 to 3 eV in the monoxides from MnO to NiO (Liu et al., 2020, J. Phys.: Condens. Matter 32, 015502). In our tests it is 0.7 eV too wide in TiO₂, whose shell is empty, and in LiCoO₂, whose cobalt has no moment, it is 6.5 eV where HSE06 gives 4.2.", "As the Fermi level rises through the gap, the defect's charge seems to go from +4 to +3, then 0, then −2, then −6. (+4/+3) lies 0.88 eV above the valence-band top and 3.52 eV below the conduction-band bottom. (+3/0) isn't settled: at a charge of +2, a further electron may well be held like the one before it, but this method can't show by how much. The charge of 0 may not be stable at all, since the state at a charge of +1 may lie lower. (0/−2) lies 1.67 eV above the valence-band top and 2.74 eV below the conduction-band bottom. It takes more than one electron at once, but there the charge −1 lies 0.02 eV higher, so near that a negative U isn't shown. (−2/−6) lies 2.27 eV above the valence-band top and 2.13 eV below the conduction-band bottom. It takes more than one electron at once (negative U), and there the charge −3 lies 0.33 eV higher, −4 lies 0.71 eV higher and −5 lies 0.44 eV higher.", "Counting from the valence-band top, the study from r²SCAN's energies, in HSE06's gap of 3.7 eV, has (+4/−1) unsettled at 1.02 eV; (−1/−2) at 1.39 eV; (−2/−6) at 1.61 eV. That puts (−1/−2) 2.36 eV and (−2/−6) 2.13 eV below HSE06's conduction-band bottom.", "At a charge of −6, its 6 nearest O (at first 1.89 to 1.97 Å away) move by 0.2 to 0.4 Å outwards. At a charge of −2, with two unpaired electrons and 93% of the atoms' spin on two O, one O atom nearby moves 1.6 Å towards the site, and then has 1 O at 1.25 Å. At a charge of 0, with two unpaired electrons and 91% of the atoms' spin on two O, one O atom nearby moves 1.2 Å, and then has 1 O at 1.43 Å, while 2 other O atoms move 0.7 to 1.0 Å, and 4 atoms have between them formed 2 O–O bonds of 1.24 to 1.43 Å. At a charge of +3, with one unpaired electron and 62% of the atoms' spin on one O, one O atom nearby moves 1.8 Å, into the empty site, and then has 1 O at 1.32 Å, while 2 other O atoms move 1.1 to 1.3 Å, and 6 atoms have between them formed 3 O–O bonds of 1.32 to 1.38 Å. At a charge of +4, one O atom nearby moves 1.8 Å, and then has 1 O at 1.31 Å, while 2 other O atoms move 1.0 Å, and 6 atoms have between them formed 3 O–O bonds of 1.28 to 1.31 Å.", "At a charge of 0, DD-RSH-CAM leaves a force of 3.2 eV/Å, net of any in the perfect cell, on an atom, so that state might gain up to some tenths of an eV by relaxing.", "At a charge of −4 at least one starting structure didn't settle, or rearranged the whole cell, and is left out. At a charge of −4 or above, the vacancy's holes can bond the anions around it in many ways. So further starting structures brought those anions together, or moved one towards the empty site. The most promising new structures, if any, were also relaxed in r²SCAN, and count where it finds them clearly lower. A still lower one isn't ruled out. At a charge of −6 the correction for the cell's size is 1.9 eV. It takes the charge as a point, and hasn't been tested here at so high a charge, so what rests on that state is less sure than usual.", "These further numbers aren't settled. By DD-RSH-CAM's own states, at +4, +3, 0, −1, −2, −3, −4, −5 and −6, (+3/0) lies 1.46 eV above the valence-band top.", "The study in r²SCAN has these doubts, which the hybrid hasn't tested. With the Fermi level at the conduction-band bottom, Ti on Te's site and a distant vacancy of Ti together cost 0.8 eV less, so there this vacancy may turn into such a pair.", "The remaining notes are on the crystal's structure and ground state.", "Without spin–orbit coupling, a wide gap in r²SCAN of an oxide of Bi is typically within about 10% of the measured edge of absorption."], "on_the_method": {"known_error": "This sort of defect wasn't checked systematically, but donors' levels deeper than 0.1 eV were 0.4 eV from measured ones on average, and anion vacancies' 0.2 eV."}}, "run_times": {"this_property": ["Our DFT code, r²SCAN DFPT permittivity and Born charges with their ground state (28 atoms, 40 k-points, further k-points of its own for the field's response): 35 s on 16 vCPUs (AMD EPYC).", "Our DFT code, RPA@r²SCAN dielectric matrix at one q-point with its ground state (28 atoms, 2 k-points, 1,532 empty bands, 150 eV screening cutoff): 99 s on 16 vCPUs (Intel Xeon).", "Our DFT code, DD-RSH-CAM single point (28 atoms, 30 k-points): 5.5 min on 16 vCPUs (AMD EPYC).", "Our DFT code, DD-RSH-CAM's screened stand-in single point with band energies (28 atoms, 30 k-points, bands at 5 k-points): 9.8 min on 16 vCPUs (AMD EPYC).", "Our DFT code, r²SCAN single point (28 atoms, 30 k-points): 14 s on 16 vCPUs (AMD EPYC).", "Our DFT code, HSE06 single point with band energies (28 atoms, 30 k-points, bands at 5 k-points): 8.2 min on 16 vCPUs (AMD EPYC).", "Our DFT code, r²SCAN single point with band energies (28 atoms, 60 k-points, bands at 4 k-points): 24 s on 16 vCPUs (AMD EPYC).", "Our DFT code, r²SCAN DFPT Γ-point phonons, permittivity and Born charges with their ground state (28 atoms, 40 k-points, further k-points of its own for the field's response): 3.9 min on 16 vCPUs (AMD EPYC).", "Our DFT code, r²SCAN DFPT Γ-point phonons with their ground state (28 atoms, 168 k-points): 23 min on 16 vCPUs (AMD EPYC).", "pydefect, finite-size charge corrections, 127 runs: 2 to 11 s each on 4 vCPUs, summing to 5.8 min.", "Its runs, timed or not, include those on the perfect crystal, and the semilocal search for the defect's structures."]}}